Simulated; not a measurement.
{"formula": "Al(OH)2Cl·2H2O", "space_group": "C2/c", "property": "quasiparticle band gap", "method": {"name": "G₀W₀ from r²SCAN, without phonons or spin–orbit coupling", "program": "dft", "known_error": "In our tests on 11 crystals to which it gave over 7 eV, G₀W₀ from r²SCAN missed the measured band gap by 0.45 eV on average and by up to 0.9, and was too wide in all five oxides and too narrow in three of four fluorides."}, "notes": ["Excitons absorb light below this gap: by some tens of meV in a covalent semiconductor, by up to several tenths of an eV in an oxide, and by 1 to 4 eV where molecular ions or separate groups, such as NO₂⁻ or VO₄³⁻, hold them.", "The DFT code gives the quasiparticle levels, and our own scripts extrapolate them in plane waves and k-points and interpolate them onto a denser mesh of k-points.", "Coordinates of k are in the reciprocal axes of the conventional cell."], "caution": "Some of these results are doubtful; see the notes after them.", "values": {"band_gap_eV": 9.11, "gap_type": "direct, or nearly so", "valence_top_at": "Γ", "conduction_bottom_at": "Γ", "least_direct_gap_eV": 9.11, "numerical_error_eV": 0.11, "quasiparticle_weight_at_valence_top": 0.82, "quasiparticle_weight_at_conduction_bottom": 0.88, "gap_between_the_same_states_in_r²SCAN_eV": 5.92, "gap_between_the_same_states_with_bare_exchange_eV": 15.6}, "structure": {"cell": {"a": 8.731, "b": 13.146, "c": 5.123, "beta": 124.44}, "sites": [["Al", "4e", 0, 0.0506, 0.25], ["O", "8f", 0.1399, 0.0399, 0.6851], ["O", "8f", 0.1503, 0.1642, 0.2705], ["H", "8f", 0.0906, 0.2166, 0.1055], ["H", "8f", 0.2492, 0.0769, 0.8429], ["H", "8f", 0.268, 0.1502, 0.2961], ["Cl", "4e", 0, 0.6648, 0.25]], "relaxed_in": "r²SCAN+rVV10", "starting_structure": "a measured one from the Crystallography Open Database"}, "ground_state": {"method": "r²SCAN+rVV10", "program": "dft", "energy_above_hull_meV_per_atom": 8, "band_gap_eV": 5.79, "magnetic_order": "none"}, "notes_on_the_results": {"notes": ["G₀W₀ starts from r²SCAN without rVV10, whose gap on this structure is 5.92 eV.", "Other k-points, in another valley or along a flat band, lie so near an edge in energy that whether the gap is direct is too close to tell. Taken at face value, the valence band is about as high at the zone-boundary point k = (0.5, 0.5, −0.5) as at Γ.", "In r²SCAN+rVV10 the valence-band top is at the zone-boundary point k = (0.5, 0.5, −0.5), where G₀W₀'s band is too near its own top to tell which is higher.", "On 32 k-points, with the screening and the empty bands cut off at 100 eV, G₀W₀'s gap is an unconverged 8.46 eV. Extrapolating the mesh, from 16 and 32 points, changes that by −0.01 eV. Extrapolating the basis, by runs with harder PAW files and cutoffs of up to 260 eV on a coarser mesh, and by a remainder that is fitted to higher cutoffs in small cells, changes it by +0.66 eV. The numerical error is about ±0.11 eV, mostly from the basis.", "Leaving out phonons usually makes so wide a gap wider than the real one, but G₀W₀ itself can fall short here, and the two errors then partly cancel: against measured gaps with the phonons' narrowing removed, G₀W₀ from r²SCAN was 0.3 eV too narrow in MgO and 0.9 in LiF."]}, "run_times": {"this_property": ["G₀W₀@r²SCAN quasiparticle energies with their ground state, 4 runs (24 atoms): from 15 s (2 k-points, 591 bands, 100 eV screening cutoff) to 51 s (2 k-points, 1,215 bands, 165 eV screening cutoff) on 4 vCPUs (Intel Xeon), summing to 2.0 min.", "G₀W₀@r²SCAN quasiparticle energies with their ground state, 2 runs (24 atoms): 15 s (32 k-points, 591 bands, 100 eV screening cutoff) and 69 s (2 k-points, 2,356 bands, 260 eV screening cutoff) on 16 vCPUs.", "r²SCAN+rVV10 single point with band energies (24 atoms, 45 k-points, bands at 12 k-points): 7 s on 16 vCPUs (Intel Xeon).", "Together these used 32 vCPU-minutes."]}}